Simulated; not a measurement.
{"material": "amorphous Ta₆₉Ti₂₁Zr₁₀", "nominal_atomic_percent": {"Ta": 69.0, "Ti": 21.0, "Zr": 10.0}, "how_its_cells_were_made": "The learned potential PET-MAD-S 1.6 cooled 6 melts of about 100 atoms (starting temperature 2500 to 2800 K) at 19 to 200 K/ps, with its pressure corrected to DFT's, to 45% of their starting temperature, and then to 300 K in a few ps. VASP, in r²SCAN at one k-point, without spin, then relaxed each glass's atoms and volume at 0 K. So fast a quench leaves more disorder than a real glass has, and the composition may really crystallise or unmix.", "cell": "Number 2 of 4. One cell's values scatter about the glass's.", "atoms_in_the_cell": {"Ta": 70, "Ti": 21, "Zr": 10}, "structure": {"method": "A learned potential's quench, relaxed in r²SCAN by VASP.", "cubic_cell_side_angstrom": 12.384, "positions_angstrom": {"Ta": [[8.1, 12.36, 5.44], [5.42, 2.57, 1.99], [6.52, 7.12, 6.64], [9.49, 4.42, 6.23], [12.29, 4.01, 7.5], [9.99, 3.56, 8.97], [6.31, 1.28, 11.85], [10.39, 0.0, 0.09], [1.37, 11.21, 5.5], [0.06, 10.59, 11.5], [2.95, 7.26, 9.66], [7.84, 2.43, 7.37], [2.23, 9.19, 7.28], [11.31, 0.67, 9.74], [0.95, 9.06, 1.81], [7.06, 6.05, 11.67], [8.73, 6.79, 1.71], [2.33, 1.57, 1.88], [9.94, 10.58, 10.41], [6.62, 7.73, 3.78], [10.68, 6.31, 8.04], [6.27, 7.8, 9.75], [10.4, 1.5, 7.04], [4.31, 6.7, 12.13], [8.69, 8.36, 11.36], [2.75, 4.65, 10.95], [11.79, 8.54, 6.52], [0.06, 5.38, 10.28], [5.96, 10.37, 3.3], [4.63, 9.39, 11.5], [2.7, 4.43, 8.26], [2.03, 4.58, 5.61], [6.87, 0.54, 2.95], [10.5, 9.66, 1.15], [4.6, 11.93, 10.47], [5.06, 11.74, 1.07], [11.48, 7.14, 2.71], [11.32, 2.12, 2.11], [0.92, 2.69, 9.82], [10.58, 2.8, 11.54], [9.98, 10.46, 5.78], [0.22, 11.78, 2.14], [8.54, 0.89, 10.27], [9.98, 4.77, 3.41], [5.97, 1.91, 5.32], [0.85, 3.5, 0.2], [5.72, 5.75, 1.96], [10.95, 5.05, 0.79], [6.63, 8.55, 0.92], [1.46, 1.58, 4.29], [1.22, 6.19, 0.58], [4.44, 6.24, 4.54], [1.11, 6.61, 7.58], [4.46, 9.11, 5.35], [1.89, 0.22, 9.89], [5.22, 5.36, 9.47], [5.28, 3.94, 12.0], [8.97, 2.24, 4.2], [3.21, 11.86, 7.61], [11.41, 0.29, 4.78], [11.68, 3.06, 4.97], [8.76, 9.3, 3.24], [8.77, 11.68, 8.02], [11.95, 5.95, 5.26], [0.64, 4.29, 2.92], [1.83, 7.94, 4.91], [7.4, 3.48, 10.17], [2.4, 10.04, 9.85], [9.61, 5.7, 10.77], [0.56, 0.91, 12.15]], "Ti": [[5.29, 11.69, 5.77], [2.13, 6.35, 3.07], [3.25, 4.4, 1.46], [11.35, 7.63, 12.08], [7.28, 9.67, 5.94], [11.74, 9.7, 3.9], [0.8, 1.28, 7.12], [2.51, 11.22, 0.28], [1.87, 8.4, 11.81], [7.95, 5.66, 8.47], [6.2, 0.37, 8.29], [7.14, 10.61, 10.31], [12.25, 8.32, 9.5], [3.35, 2.0, 6.46], [3.39, 1.77, 11.99], [4.11, 0.64, 3.73], [2.79, 10.7, 3.27], [7.85, 11.16, 0.57], [8.61, 1.55, 1.02], [3.91, 6.9, 7.17], [3.84, 3.46, 4.02]], "Zr": [[3.95, 8.42, 2.17], [8.05, 3.99, 1.01], [9.62, 11.91, 2.82], [9.02, 8.71, 8.29], [5.33, 4.2, 6.83], [4.39, 2.36, 9.36], [5.19, 9.74, 8.24], [12.14, 11.0, 8.01], [7.09, 4.66, 4.32], [9.25, 7.28, 5.29]]}}, "density": {"method": "The volume that VASP's r²SCAN gave after the learned potential's quench.", "known_error": "Against 31 measured amorphous metals it was 3% high on average, and its root-mean-square error in a change was 9%.", "g_per_cm3": 12.8}, "resistivity": {"method": "Calculated by the Kubo–Greenwood formula, in r²SCAN without spin, by our plane-wave PAW DFT code, at 500 eV on a shifted 3×3×3 mesh. The formula's delta function is broadened to a half-width of 0.1 eV at 1/e of its height. The conductivity is averaged over the axes. The structure is VASP's relaxed one, with no thermal motion, so the temperature enters only by the Fermi function. Spin–orbit coupling, localisation beyond the cell, and a real sample's impurities, voids and surfaces are left out.", "known_error": "It narrowly missed our bar on 93 measured amorphous metals with under 40% of Mn, Fe and Co. It was about 10% low on average, and the root-mean-square error of the logarithm was 26% (32% among films), against 53% for one constant. By a split made afterwards, the 71 that are based on transition metals give 21% against 28%, with 83% of clearly different pairs in the right order, where our bar is 85%. All ten that measure over 300 µΩ cm came out at 0.4 to 0.7 of that. Only one of the 93 held nitrogen, and none was a boride or phosphide of an early transition metal.", "cautions": ["Some of these results are doubtful; see the notes after them."], "at_300_k_microohm_cm": 155.0, "at_other_broadenings_microohm_cm": {"0.05 eV": 164.0, "0.2 eV": 145.0, "0.4 eV": 138.0}, "notes_on_the_results": {"cautions": ["In this cell, the program found no broadening at which the conductivity is level at 300 K.", "Among the checked alloys that were calculated at 100 to 200 µΩ cm, one constant did as well as this method (22%), so a small difference from another such alloy may not be real."]}}, "density_of_states": {"method": "Our sums over the same levels, in r²SCAN without spin, by our plane-wave PAW DFT code, each broadened by exp(−x²/s²) with s = 0.15 eV, and counting both spins.", "known_error": "It wasn't checked against measurements. A measured Sommerfeld coefficient is larger than the bare one, by the electrons' coupling to vibrations and spins.", "at_the_fermi_level_per_ev_and_atom": 0.95}, "run_times": ["r²SCAN ground state and Kubo–Greenwood sums in our DFT code (101 atoms): 445 s on 16 vCPUs (AMD EPYC)."]}